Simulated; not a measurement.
{"formula": "Y4GeSeS2", "space_group": "P2/m", "property": "optical response and colour of a metal", "method": {"name": "r²SCAN", "program": "dft", "known_error": "In our tests on 21 metals, its reflectance near 633 nm missed the measured one by 4 percentage points in the median, but by 19 to 28 in copper, TiN and AuAl₂, and in an earlier test by 38 in VN."}, "notes": ["The spectrum is that of independent particles, without local fields or spin–orbit coupling. The free electrons' damping isn't calculated, but taken as 0.1 eV. The transitions between bands are smeared by 0.1 eV, and their lifetimes, which would smooth peaks and dips, are left out.", "A reflectance is a flat surface's at normal incidence, and the colour is that of its mirror reflection in daylight. They and ε are means over polarisations. The film is free-standing and has that mean ε, and the sunlight is AM1.5G. The sphere is far smaller than the wavelength, and a value for a range is a mean over photon energy. The dip is the lowest clear local minimum from 390 to 750 nm, and its place is only rough.", "The lowest plasmon is taken as the first energy at which ε₁ rises through zero with an ε₂ under 2, or under 5 if that zero is sharp. The strongest peak of energy loss can lie far higher. Over 8 eV ε₁ often grazes zero, so the plasmon can be many eV wide, and another zero could have counted. Its energy hasn't been tested against measurement."], "structure": {"cell": {"a": 6.936, "b": 4.022, "c": 7, "beta": 109.43}, "sites": [["Y", "2m", 0.2581, 0, 0.763], ["Y", "2n", 0.2506, 0.5, 0.2429], ["Ge", "1a", 0, 0, 0], ["Se", "1f", 0, 0.5, 0.5], ["S", "1e", 0.5, 0.5, 0], ["S", "1g", 0.5, 0, 0.5]], "relaxed_in": "r²SCAN", "starting_structure": "a calculated one from the Alexandria database"}, "values": {"unscreened_plasma_energy_of_free_electrons_eV": 4.33, "least_unscreened_plasma_energy_over_polarisations_eV": 3.98, "polarisation_of_plasmon_and_onset": "in the direction in which the crystal conducts best", "lowest_plasmon_eV": 17.18, "interband_onset_eV": null, "reflectance_percent": {"450 nm": 26, "550 nm": 29, "633 nm": 27, "650 nm": 26}, "permittivity_at_633_nm": {"ε1": 3.2, "ε2": 5.7}, "dip_in_reflectance": {"wavelength_nm": 700, "reflectance_percent": 24}, "interband_ε2": {"0.5 eV": 17, "0.75 eV": 9.9, "1 eV": 5.6, "1.25 eV": 3.9, "1.5 eV": 3.5, "2 eV": 5.7, "3 eV": 6.5, "5 eV": 5.6}, "colour_CIELAB": {"L*": 60, "a*": -2, "b*": 2, "C*": 3}, "sunlight_absorbed_by_an_opaque_piece_percent": 55, "daylight_through_a_10_nm_film_percent": 54, "width_of_hyperbolic_range_eV": 0.0, "absorption_of_a_small_sphere_in_water_um2_per_um3": {"400 to 700 nm": 19, "700 to 1350 nm": 19}, "mean_interband_ε2_from_800_to_2500_nm": 7.1}, "ground_state": {"method": "r²SCAN", "program": "dft", "energy_above_hull_meV_per_atom": 19, "magnetic_order": "none"}, "notes_on_the_results": {"notes": ["The free electrons' plasma energy is 4.33 eV (4.6 at 7° from a, 4.3 along b and 4.0 nearly perpendicular to the ab plane). The plasmon is given for light polarised in the direction in which the crystal conducts best. That polarisation's ε₁ first rises through zero at 1.63 eV, but with an ε₂ of 3.0 that is too damped to count as a plasmon. With such a loss a zero counts only if its width is under a fifth of its energy, and this one's width is 0.36 eV. The lowest zero that is sharp, or has little loss, is the plasmon at 17.18 eV.", "Up to 8 eV, the mean ε₂ of the transitions between bands has local peaks of 6.5 at 3.1 eV and 7.6 at 5.7 eV. For light polarised in the direction in which the crystal conducts best, the ε₂ of the transitions between bands is already over 1 at 0.3 eV, the lowest energy that is looked at, so no onset is given. A clear window, in which it stays under 1 just above the plasmon, is looked for only where the plasmon lies under 5 eV.", "At 633 nm, depending on the polarisation, the reflectance runs from 23 to 30%, a contrast of 7 points.", "Between 0.5 and 5 eV, a small sphere of it in water absorbs with its most prominent peak at 1.42 eV, where its cross-section for each volume is 36 μm² per μm³ and ε is −3.7 + 3.4i for the polarisation that absorbs most. The sphere's plasmon needs ε₁ near −3.5 and a small ε₂.", "From 7.30 eV to 7.51 eV, ε₁ is negative for one polarisation and positive for another, and that is the widest of several such stretches. But to count as hyperbolic it has to be larger in size than ε₂ in both, and no such range is 0.05 eV wide. Within that stretch it comes nearest at 7.40 eV, where ε is −0.13 + 7.0i at 9° from c and 0.11 + 6.4i nearly perpendicular to the bc plane."]}, "run_times": {"this_property": ["r²SCAN single point with independent-particle optics (8 atoms, 336 k-points, 168-point k-mesh for the optics, 116 bands, k·p interpolation between the k-points): 1.7 min on 4 vCPUs (AMD EPYC)."]}}